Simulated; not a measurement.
{"fragment": "CO", "formula": "CO", "face": "MnP-type RhSi(011)", "about": "Part of a network of reactions for the thermal atomic layer deposition of RhSi on itself. The slab was cut from the crystal at rev-vdW-DF2's lattice (a = 5.570, b = 3.107, c = 6.393 Å), and is 7.0 Å thick, with its lowest 50% of atoms held and Si outermost. In rev-vdW-DF2 it had the lowest surface energy of 38 endings of 9 low-index faces that aren't polar, each in its smallest cell, at chemical potentials midway between those of the film's equilibria with its two neighbouring solids. In rev-vdW-DF2's tests of this slab with Cl, CO and an adatom, a finer k-mesh than the energies' moved an energy of adsorption by up to 0.02 eV (1.2%), and more held layers by 0.05 eV (3.8%), where the percentages are of those energies' mean size. The film is taken to be this form of the crystal, though it may grow in another, or be amorphous.", "method": "Plane-wave PAW DFT. rev-vdW-DF2 made the structures and vibrations, from starts that learned potentials proposed, and r²SCAN+rVV10, optB88-vdW and RPBE are single points on those structures. optB88-vdW is close kin to rev-vdW-DF2, so their agreement shows little, and RPBE has no dispersion, so it binds large fragments too weakly. A star marks what is adsorbed. Each fragment is alone in its cell on a clean face, where a film that grows is crowded and rough. Energies are electronic, with no zero-point energy unless they say so. The slab is Rh48Si48, with its lowest 48 atoms held, in a cell of 1.58 nm² by 22.5 Å, with a dipole correction. Its k-mesh is 2×2 shifted for structures and 2×2 shifted for energies, which are extrapolated from a Gaussian smearing of 0.2 eV. Each energy had a search for lower electronic states. rev-vdW-DF2's also tested for a magnet, and the other methods have spin only where it found one. Free molecules and solids were relaxed in rev-vdW-DF2 too, in cells and meshes of their own, and each method has one cutoff for them and the slab. Atoms count as bonded within 1.22 times the sum of their covalent radii plus 0.1 Å, and hollows of different stacking aren't told apart. Wavenumbers are with the slab held still, so by the reduced mass the stretch of a bond to one of its atoms is too low, by up to about half where that atom is much the lighter.", "search": "The learned potential PET-MAD relaxed 40 starts, which were made by docking it at random sites. It then tried 16 changes to the lowest. Another learned potential relaxed 48 more starts. DFT relaxed 4 of the proposed structures.", "known_errors": ["Against 9 binding energies of H, O and small molecules on Ru, Rh and Ir, derived from measurements, the mean absolute error was 0.33 eV (29% of the mean size) in rev-vdW-DF2, 0.49 (43%) in r²SCAN+rVV10, 0.33 (29%) in optB88-vdW and 0.29 (25%) in RPBE. In rev-vdW-DF2, all of them were too strong. RPBE's error is mostly that of NH₃ and two alkanes, which it binds too weakly or not at all. In rev-vdW-DF2, 7 differences between them of over 0.2 eV (0.61 on average) were 25% off, and 100% had the right sign. So rev-vdW-DF2 missed our pass mark (0.2 eV and 25%, with differences under 50% off and 85% right in sign). Trends between faces are barely tested. No measured case had a halogen, a precursor or a large ligand, or was on Mo or a compound.", "A random 75 early fragments were searched again, about three times as hard and from another seed. In rev-vdW-DF2 that found a state over 0.1 eV lower (3% of a mean formation energy) in 6 of them, by at most 0.8 eV. The larger ones among them had had about 50 to 65 starts on PET-MAD, where later ones have 112."], "adsorption_energy_eV": {"reaction": "CO(g) → CO*", "rev-vdW-DF2": -1.28, "r²SCAN+rVV10": -1.32, "optB88-vdW": -1.23, "RPBE": -0.81, "range": "0.51 eV, 44% of their mean size (0.09 eV without RPBE)", "signs": "agree"}, "formation_energy_eV": {"reaction": "CH4(g) + H2O(g) → CO* + 3 H2(g)", "rev-vdW-DF2": 1.47, "r²SCAN+rVV10": 1.75, "optB88-vdW": 1.4, "RPBE": 1.91, "range": "0.51 eV, 31% of their mean size (0.35 eV without RPBE)", "signs": "agree"}, "desorption": {"about": "Whole, by detailed balance with an ideal gas, assuming that every collision sticks with no barrier, on 15 sites a nm². It may react sooner. The adsorbate's atoms vibrate harmonically on a rigid slab, with imaginary modes and those under 50 cm⁻¹ raised to that, which understates the entropy of what is loosely bound.", "°C": [200, 300, 400], "rev-vdW-DF2_zero_point_change_on_adsorbing_eV": 0.06, "free_energy_of_adsorption_at_10_Pa_eV": {"rev-vdW-DF2": [-0.1, 0.13, 0.37], "r²SCAN+rVV10": [-0.14, 0.09, 0.33], "optB88-vdW": [-0.06, 0.18, 0.41], "RPBE": [0.37, 0.6, 0.84]}, "log10_rate_constant_per_s": {"rev-vdW-DF2": [3.1, 5.3, 6.9], "r²SCAN+rVV10": [2.7, 5.0, 6.5], "optB88-vdW": [3.6, 5.7, 7.2], "RPBE": [8.1, 9.4, 10.4], "range": [5.4, 4.4, 3.9], "range_without_RPBE": [0.9, 0.7, 0.7]}}, "in_rev-vdW-DF2": {"bonded": "C to 2 Rh", "bonds_to_the_slab_Å": {"C1–Rh(s)": [2.01, 2.09]}, "own_bonds_Å": {"C1–O2": 1.17}, "bader_charge_e": -0.22, "bader_charges_e": {"C1": 0.86, "O2": -1.08}, "work_function_eV": {"clean": 4.84, "with_it": 4.96}, "d_band_centre_of_the_bonded_atoms_when_clean_eV": -2.06, "largest_move_of_a_slab_atom_Å": 0.26, "wavenumbers_cm-1": "65 176 317 350 408 1861", "poses_and_their_eV_above_it_on_the_structures_mesh": [["C to 2 Rh", 0.0], ["C to 1 Rh", 0.06], ["C to 1 Rh and 1 Si", 0.44]], "structure_Å": "C1 0.00 0.00 1.05; O2 0.00 0.04 2.22; Rh(s) 1.11 -0.47 -0.55; Rh(s) -1.43 0.53 -0.37"}, "run_times": ["a search for a fragment's poses with the learned potential PET-MAD (98 atoms): 156 s on 16 vCPUs (AMD EPYC).", "relaxations with a learned potential, and not DFT (98 atoms): 10 s on one shared H100.", "rev-vdW-DF2 relaxation of a slab, 5 runs (96 to 98 atoms): 34 to 142 s each on 16 vCPUs (AMD EPYC).", "rev-vdW-DF2 single point on a slab, with a search for lower electronic states, 4 runs (96 to 98 atoms): 20 to 279 s each on 16 vCPUs (AMD EPYC).", "r²SCAN+rVV10 single point on a slab, with a search for lower electronic states, 2 runs (96 to 98 atoms): 98 to 165 s each on 16 vCPUs (AMD EPYC).", "optB88-vdW single point on a slab, with a search for lower electronic states, 2 runs (96 to 98 atoms): 34 to 53 s each on 16 vCPUs (AMD EPYC).", "RPBE single point on a slab, with a search for lower electronic states, 2 runs (96 to 98 atoms): 19 to 26 s each on 16 vCPUs (AMD EPYC).", "rev-vdW-DF2 force constants of an adsorbate by finite differences in the DFT code (98 atoms): 381 s on 16 vCPUs (AMD EPYC)."]}